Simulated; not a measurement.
{"material": "amorphous Sn₆Se₉₄", "family": "infrared chalcogenide glasses", "design": {"base": "Se", "second": "Sn", "second_percent": 6, "third": null, "third_percent": 0, "fourth": null, "fourth_percent": 0}, "nominal_atomic_percent": {"Se": 94.0, "Sn": 6.0}, "method": "One cell of this glass, which learned potentials quenched from the melt and DFT then relaxed. One cell's values scatter about the glass's. The melts were cooled under a load, which was chosen to bring six trial glasses near their measured densities. So fast a quench leaves more disorder than a real glass has, and the composition may really crystallise or unmix. VASP then calculated the cells in r²SCAN+rVV10 at one k-point, without spin. A learned potential proposes how the ions follow a strain or a field, and directions in which it slides are pinned. That can leave one cell's modulus a fifth too high. The moduli are Voigt's averages, an upper bound. Neighbours are counted within 0.4 Å of the sum of their covalent radii but not across four-membered rings, and their means are over the atoms. The mean bond length averages each kind of bond's median. The formation energy is from the elements' crystals and molecules, with no correction. The electrons' responses are plain r²SCAN's. The spectrum is of independent electrons on a finer mesh, with the empty bands raised by HSE06's shift. Tauc's line is fitted where α is 100,000 to 400,000 per cm. The index is at 1550 nm, from that spectrum alone. The index leaves out the defects' absorption, below the Tauc gap or under 0.25 eV in r²SCAN. A nearly gapless cell's index can be a fifth from the others'.", "check_against_measurements": {"summary": "Against measurements on chalcogenide films and glasses, this method's mean error, and its root-mean-square error in a change, were: density 3% low and 4% (32 cases, and 1 with no value); Young's modulus 14% low and 20% (32 cases); index 7% high and 11% (18 cases); dielectric constant κ 4% high and 24% (8 cases, and 2 with no value); Tauc gap 22% low and 29% (27 cases). Over amorphous materials of all sorts, they were 1% high and 2% for 50 bond lengths, and 1% high and 13% for 53 coordination numbers. Between like materials the Tauc gap did no better than predicting no change. There were too few cases to judge dielectric constant κ. No formation energy or thermal conductivity was compared.", "properties": {"density": {"bar": "met", "least_change_taken_as_resolved": "10%"}, "Young's modulus": {"bar": "missed, with an error in a change of 20%, against a bar of 13% and 44% for predicting no change", "least_change_taken_as_resolved": "22%"}, "refractive index": {"bar": "missed, with an error in a change of 11%, against a bar of 3.5% and 22% for predicting no change", "least_change_taken_as_resolved": "13%"}, "mean bond length": {"bar": "missed, with an error in a change of 2.7% among films, against a bar of 2% and 22% for predicting no change", "least_change_taken_as_resolved": "4%"}, "mean coordination number": {"bar": "missed, with an error in a change of 13% (15% among films), against a bar of 10% and 69% for predicting no change", "least_change_taken_as_resolved": "17%"}}, "failed": {"Tauc gap, between like materials": "an error in a change of 29%, against a bar of 9% and 24% for predicting no change"}}, "atoms_in_the_cell": {"Se": 94, "Sn": 6}, "density_g_per_cm3": 4.204, "youngs_modulus_gpa": 10.862, "mean_coordination": 2.12, "mean_bond_length_angstrom": 2.406, "formation_energy_ev_per_atom": 0.023, "static_dielectric_constant": 7.703, "refractive_index": 2.557, "tauc_gap_ev": 1.503, "bulk_modulus_gpa": 9.442, "shear_modulus_gpa": 4.151, "electronic_dielectric_constant": 6.48, "hse06_gap_between_levels_at_gamma_ev": 1.917, "failures": [], "structure_from_the_learned_potential": {"cubic_cell_side_angstrom": 14.673, "positions_angstrom": {"Se": [[5.523, 2.574, 13.919], [7.171, 12.827, 12.866], [7.573, 6.383, 4.324], [7.456, 12.836, 6.275], [2.734, 14.604, 5.835], [1.102, 8.958, 11.433], [3.689, 1.484, 2.676], [4.425, 7.404, 11.52], [7.063, 0.972, 8.732], [4.43, 3.379, 10.518], [13.878, 0.203, 10.252], [4.518, 8.175, 3.893], [8.727, 11.603, 14.26], [12.346, 4.568, 13.713], [10.592, 2.011, 10.324], [9.186, 0.891, 11.846], [4.944, 0.663, 12.698], [5.51, 1.97, 7.294], [6.158, 4.767, 5.262], [3.001, 4.48, 13.568], [4.996, 4.024, 8.347], [13.461, 5.496, 7.617], [2.016, 0.115, 3.648], [13.679, 1.839, 11.956], [3.252, 9.304, 8.639], [9.882, 8.215, 8.771], [12.468, 7.182, 11.148], [4.109, 4.845, 2.041], [5.559, 0.166, 2.776], [13.29, 8.687, 7.407], [8.377, 5.442, 0.88], [13.473, 4.006, 9.464], [12.36, 10.739, 0.787], [6.377, 7.62, 8.268], [5.198, 13.143, 1.024], [8.985, 11.771, 7.718], [7.436, 12.052, 10.73], [11.703, 0.688, 2.894], [1.183, 5.665, 12.765], [7.358, 2.063, 0.637], [10.977, 14.332, 6.774], [2.311, 2.405, 10.291], [9.374, 1.009, 3.096], [11.932, 12.369, 12.351], [12.568, 9.882, 3.059], [8.59, 13.525, 2.64], [14.427, 12.704, 4.574], [14.067, 12.922, 11.506], [9.069, 4.995, 12.36], [3.223, 9.278, 12.339], [9.811, 13.367, 0.572], [0.991, 1.576, 13.247], [3.742, 11.489, 4.993], [6.849, 8.906, 6.399], [9.183, 2.667, 5.696], [7.844, 8.498, 9.884], [0.247, 1.333, 0.787], [11.614, 7.859, 5.926], [12.545, 6.759, 4.07], [14.366, 1.905, 6.121], [7.352, 4.648, 10.83], [12.636, 6.158, 0.675], [13.925, 9.635, 14.232], [1.025, 11.264, 13.892], [4.851, 6.05, 13.37], [8.966, 4.487, 7.177], [12.238, 4.41, 4.239], [5.906, 9.315, 0.408], [4.686, 11.121, 9.166], [10.776, 11.159, 3.75], [11.073, 8.646, 12.275], [3.672, 14.099, 14.267], [4.011, 5.15, 4.345], [11.321, 1.939, 6.43], [12.829, 11.029, 7.534], [7.538, 8.312, 13.756], [11.036, 10.65, 11.005], [2.085, 6.306, 8.666], [0.994, 5.273, 6.837], [14.017, 13.849, 1.054], [9.249, 7.64, 0.522], [1.143, 12.311, 1.268], [1.936, 1.999, 6.694], [2.063, 8.269, 0.686], [10.919, 6.286, 9.52], [11.443, 2.691, 0.171], [1.208, 10.127, 9.352], [0.913, 7.33, 2.493], [9.278, 13.158, 9.559], [9.042, 5.049, 3.059], [14.658, 12.312, 6.883], [5.048, 10.434, 3.356], [0.059, 5.373, 1.605], [14.353, 3.383, 4.195]], "Sn": [[11.94, 13.372, 4.55], [4.361, 7.403, 1.409], [9.174, 2.753, 13.652], [8.52, 3.024, 9.214], [5.57, 11.149, 6.767], [1.122, 4.654, 10.389]]}}, "structure_relaxed_by_dft": {"cubic_cell_side_angstrom": 14.757, "positions_angstrom": {"Se": [[5.525, 2.578, 13.748], [7.247, 12.857, 12.948], [7.808, 6.587, 4.32], [7.356, 12.918, 6.321], [2.721, 14.617, 5.861], [1.03, 9.101, 11.591], [3.592, 1.496, 2.657], [4.302, 7.477, 11.545], [7.082, 1.036, 8.598], [4.43, 3.436, 10.553], [14.053, 0.119, 10.368], [4.532, 8.099, 3.968], [8.885, 11.697, 14.317], [12.398, 4.598, 13.753], [10.591, 1.951, 10.295], [9.168, 0.867, 11.848], [4.961, 0.577, 12.694], [5.551, 2.144, 7.208], [6.448, 4.918, 5.251], [2.919, 4.582, 13.653], [4.977, 4.115, 8.389], [13.542, 5.487, 7.66], [1.936, 0.155, 3.706], [13.765, 1.804, 12.014], [3.208, 9.361, 8.738], [10.022, 8.385, 8.875], [12.611, 7.278, 11.201], [5.025, 4.966, 1.841], [5.483, 0.207, 2.669], [13.317, 8.724, 7.527], [8.651, 5.554, 0.828], [13.512, 4.016, 9.529], [12.118, 10.598, 0.818], [6.514, 7.64, 8.304], [5.054, 13.209, 1.023], [8.966, 11.904, 7.724], [7.535, 12.051, 10.827], [11.674, 0.735, 2.896], [1.133, 5.755, 12.793], [7.32, 2.151, 0.475], [10.881, 14.512, 6.852], [2.299, 2.435, 10.413], [9.34, 1.214, 2.912], [12.141, 12.417, 12.485], [11.982, 9.858, 3.14], [8.559, 13.812, 2.48], [14.186, 12.753, 4.563], [14.295, 12.965, 11.677], [9.154, 5.001, 12.363], [3.163, 9.354, 12.482], [9.94, 13.491, 0.535], [0.953, 1.605, 13.366], [3.7, 11.448, 5.085], [6.884, 9.012, 6.46], [9.356, 2.892, 5.679], [7.944, 8.533, 9.949], [0.12, 1.417, 0.796], [11.825, 7.883, 5.847], [13.094, 6.733, 4.24], [14.5, 1.833, 6.285], [7.398, 4.648, 10.852], [12.778, 6.005, 0.786], [14.083, 9.476, 0.263], [0.786, 11.219, 14.294], [4.839, 6.098, 13.34], [9.059, 4.618, 7.252], [12.523, 4.413, 4.294], [6.017, 9.452, 0.495], [4.705, 11.13, 9.306], [10.397, 11.347, 3.889], [11.292, 8.779, 12.345], [3.613, 14.197, 14.28], [4.372, 5.077, 4.068], [11.417, 1.999, 6.474], [12.758, 11.021, 7.607], [7.542, 8.418, 13.782], [11.225, 10.789, 11.076], [2.043, 6.323, 8.755], [1.0, 5.239, 6.933], [14.005, 14.02, 1.156], [9.361, 7.779, 0.328], [1.123, 12.562, 1.388], [1.989, 1.913, 6.848], [2.17, 8.007, 0.712], [11.023, 6.405, 9.57], [11.504, 2.641, 0.018], [1.205, 10.249, 9.49], [1.221, 6.812, 2.51], [9.247, 13.279, 9.588], [9.324, 5.318, 3.038], [14.48, 12.415, 6.877], [5.123, 10.397, 3.532], [0.143, 5.05, 1.487], [14.488, 3.161, 4.267]], "Sn": [[11.721, 13.515, 4.591], [4.575, 7.497, 1.449], [9.221, 2.748, 13.618], [8.552, 3.053, 9.203], [5.531, 11.185, 6.873], [1.068, 4.664, 10.458]]}}, "run_times": ["melt and quench on a learned NEP in LAMMPS, and an anneal on PET-MAD-S 1.6, 6 runs (100 atoms): 652 to 1,122 s each on 4 vCPUs (AMD EPYC, Intel Xeon).", "r²SCAN+rVV10 relaxation in VASP, 6 runs (100 atoms): 665 to 2,803 s each on 16 vCPUs (AMD EPYC).", "r²SCAN response to a field in VASP, 4 runs (100 atoms): 1,086 to 2,919 s each on 16 vCPUs (AMD EPYC, Intel Xeon).", "r²SCAN+rVV10 force constants in VASP, 4 runs (100 atoms): 494 to 784 s each on 16 vCPUs (AMD EPYC, Intel Xeon).", "r²SCAN+rVV10 elastic constants in VASP, 6 runs (100 atoms): 720 to 1,151 s each on 16 vCPUs (AMD EPYC, Intel Xeon).", "HSE06 levels in VASP, 4 runs (100 atoms): 161 to 233 s each on 16 vCPUs (Intel Xeon).", "r²SCAN optical spectrum in VASP, 4 runs (100 atoms): 527 to 688 s each on 16 vCPUs (AMD EPYC, Intel Xeon)."]}